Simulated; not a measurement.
{"material": "amorphous Sn₆₉Ga₂₅In₆ oxide", "family": "amorphous oxide semiconductors", "design": {"base": "Sn", "second": "Ga", "second_percent": 25, "third": "In", "third_percent": 6, "fourth": null, "fourth_percent": 0}, "nominal_atomic_percent": {"Ga": 8.79, "In": 2.11, "O": 64.85, "Sn": 24.25}, "method": "One cell of this glass, which learned potentials quenched from the melt and DFT then relaxed. One cell's values scatter about the glass's. Springs kept the hot anions from pairing. So fast a quench leaves more disorder than a real glass has, and the composition may really crystallise or unmix. VASP then calculated the cells in r²SCAN+rVV10 at one k-point, without spin. A cell counts as relaxed if no force is over 0.15 eV/Å. A learned potential proposes how the ions follow a strain or a field, and directions in which it slides are pinned. That can leave one cell's modulus a fifth too high. The moduli are Voigt's averages, an upper bound. Neighbours are counted within 1.32 times the cation's usual distance to its three nearest anions, and their means are over the cations. The mean bond length averages each kind of bond's median. The formation energy is from the elements' crystals and molecules, whose runs had their own cutoff and k-meshes, with no correction. The electrons' responses are plain r²SCAN's. ε∞ is from our DFT code, by perturbation theory on a 3×3×3 mesh, with the cells as VASP had relaxed them. The ions' part of κ is VASP's, with Born charges from a finite field at one k-point. The spectrum is VASP's, of independent electrons on a 3×3×3 mesh, with the empty bands raised by HSE06's shift. Tauc's line is fitted where α is 30,000 to 200,000 per cm, and no gap is given where it ends well below the cells' lowest transitions. The index is at 633 nm, from our DFT code's ε∞, with that spectrum's dispersion.", "check_against_measurements": {"summary": "Against measurements on dense films and bulk glasses of oxides and oxynitrides, this method's mean error, and its root-mean-square error in a change, were: density 1% low and 5% (45 cases); Young's modulus 18% low and 21% (29 cases); index 1% high and 3% (34 cases); dielectric constant κ 3% low and 37% (76 cases); Tauc gap 13% low and 23% (31 cases, and 1 with no value). Over amorphous materials of all sorts, they were 1% high and 2% for 50 bond lengths, and 1% high and 13% for 53 coordination numbers. No formation energy or thermal conductivity was compared. Those cases had ε∞ from VASP's finite field at one k-point, so the index and κ with our DFT code's ε∞ haven't been compared with measurements.", "properties": {"density": {"bar": "met", "least_change_taken_as_resolved": "12%"}, "Young's modulus": {"bar": "missed, with an error in a change of 21% (23% among films), against a bar of 11% and 64% for predicting no change", "least_change_taken_as_resolved": "26%"}, "refractive index": {"bar": "missed, with an error in a change of 4.1% among films, against a bar of 3.5% and 19% for predicting no change", "least_change_taken_as_resolved": "7%"}, "dielectric constant κ": {"bar": "missed, with an error in a change of 37% (45% among films), against a bar of 15% and 90% for predicting no change", "least_change_taken_as_resolved": "57%"}, "mean bond length": {"bar": "missed, with an error in a change of 2.7% among films, against a bar of 2% and 22% for predicting no change", "least_change_taken_as_resolved": "4%"}, "mean coordination number": {"bar": "missed, with an error in a change of 13% (15% among films), against a bar of 10% and 69% for predicting no change", "least_change_taken_as_resolved": "17%"}}}, "atoms_in_the_cell": {"Ga": 9, "In": 3, "O": 66, "Sn": 24}, "density_g_per_cm3": 6.417, "youngs_modulus_gpa": 122.274, "mean_coordination": 5.667, "mean_bond_length_angstrom": 2.044, "formation_energy_ev_per_atom": -1.818, "static_dielectric_constant": 14.629, "refractive_index": 2.106, "bulk_modulus_gpa": 107.651, "shear_modulus_gpa": 46.645, "electronic_dielectric_constant": 4.233, "hse06_gap_between_levels_at_gamma_ev": 2.405, "failures": [], "structure_from_the_learned_potential": {"cubic_cell_side_angstrom": 10.818, "positions_angstrom": {"Ga": [[1.822, 8.551, 5.902], [3.718, 5.044, 2.533], [10.358, 0.528, 7.764], [7.104, 7.474, 4.461], [0.714, 9.157, 2.686], [8.708, 3.599, 3.597], [5.732, 7.389, 1.29], [5.682, 3.276, 4.312], [2.986, 0.438, 2.194]], "In": [[6.809, 0.719, 6.442], [7.048, 4.653, 1.039], [3.344, 0.965, 5.39]], "O": [[4.13, 4.271, 4.261], [5.094, 4.343, 1.557], [4.26, 6.924, 2.3], [8.674, 10.405, 7.157], [2.888, 9.963, 6.461], [8.919, 5.495, 6.11], [8.222, 0.889, 10.604], [6.643, 6.869, 7.948], [0.297, 4.95, 1.301], [7.974, 4.175, 8.129], [9.025, 6.73, 0.137], [0.9, 3.696, 9.956], [6.327, 3.298, 6.056], [5.209, 4.814, 7.817], [6.668, 1.771, 8.22], [10.682, 0.4, 5.856], [2.823, 3.787, 1.441], [9.231, 2.879, 5.216], [9.317, 7.756, 8.227], [6.263, 3.074, 10.539], [5.971, 9.685, 7.165], [3.702, 2.917, 9.305], [7.652, 9.096, 9.769], [2.553, 9.609, 9.453], [9.27, 5.352, 3.211], [7.113, 6.557, 2.248], [9.577, 2.099, 2.84], [0.662, 3.04, 6.482], [4.104, 7.969, 8.326], [6.313, 5.949, 4.999], [3.264, 2.973, 6.478], [8.089, 8.152, 5.908], [1.35, 1.245, 8.504], [4.571, 0.93, 7.101], [0.699, 5.679, 5.409], [1.946, 8.758, 4.009], [10.522, 5.249, 8.21], [5.661, 9.184, 1.273], [3.948, 10.175, 3.419], [3.353, 7.21, 5.597], [10.604, 10.171, 9.302], [0.117, 7.395, 2.542], [7.593, 0.07, 4.643], [2.383, 5.842, 3.552], [8.428, 8.447, 3.533], [2.503, 1.516, 0.58], [4.723, 1.167, 1.752], [5.307, 1.393, 4.514], [10.71, 8.413, 5.567], [7.318, 0.159, 1.927], [0.819, 3.467, 3.352], [1.999, 1.147, 3.813], [7.011, 3.49, 3.05], [9.534, 2.129, 8.261], [0.004, 1.342, 0.635], [9.608, 9.277, 1.082], [6.161, 6.335, 10.676], [5.754, 8.698, 4.133], [1.741, 10.015, 1.397], [5.001, 0.083, 9.768], [3.333, 6.242, 10.16], [2.445, 5.136, 7.608], [1.278, 7.69, 7.474], [10.299, 10.438, 3.335], [0.536, 7.255, 10.173], [8.826, 3.986, 10.806]], "Sn": [[2.781, 5.195, 5.623], [1.901, 3.236, 8.177], [3.837, 8.107, 3.841], [10.366, 6.791, 6.778], [4.355, 2.745, 0.476], [4.983, 2.819, 7.72], [4.192, 10.005, 8.133], [1.381, 0.203, 10.296], [0.459, 5.506, 3.342], [7.545, 8.662, 7.758], [10.404, 5.3, 10.249], [9.664, 3.761, 7.012], [7.969, 2.606, 9.515], [5.932, 10.643, 3.291], [6.568, 10.473, 0.022], [2.251, 7.575, 9.192], [1.014, 3.06, 1.17], [9.245, 9.735, 5.091], [6.939, 5.25, 6.729], [8.996, 7.265, 2.078], [9.681, 8.519, 10.033], [9.283, 0.486, 1.655], [5.016, 6.332, 9.083], [0.179, 1.908, 4.522]]}}, "structure_relaxed_by_dft": {"cubic_cell_side_angstrom": 10.806, "positions_angstrom": {"Ga": [[1.803, 8.555, 5.896], [3.694, 5.05, 2.519], [10.354, 0.52, 7.757], [7.088, 7.445, 4.444], [0.712, 9.154, 2.675], [8.704, 3.597, 3.6], [5.724, 7.383, 1.289], [5.669, 3.275, 4.294], [2.983, 0.441, 2.182]], "In": [[6.81, 0.734, 6.431], [7.038, 4.64, 1.053], [3.347, 0.968, 5.379]], "O": [[4.109, 4.266, 4.254], [5.083, 4.337, 1.556], [4.24, 6.933, 2.284], [8.668, 10.393, 7.143], [2.886, 9.958, 6.446], [8.911, 5.481, 6.095], [8.233, 0.888, 10.574], [6.643, 6.859, 7.934], [0.286, 4.944, 1.31], [7.965, 4.169, 8.123], [9.012, 6.726, 0.143], [0.895, 3.692, 9.953], [6.326, 3.279, 6.047], [5.208, 4.805, 7.809], [6.66, 1.759, 8.224], [10.689, 0.391, 5.848], [2.804, 3.783, 1.435], [9.213, 2.85, 5.221], [9.306, 7.749, 8.216], [6.256, 3.059, 10.53], [5.966, 9.691, 7.174], [3.703, 2.92, 9.297], [7.637, 9.091, 9.758], [2.545, 9.576, 9.432], [9.255, 5.36, 3.221], [7.1, 6.549, 2.269], [9.596, 2.119, 2.817], [0.67, 3.043, 6.472], [4.106, 7.946, 8.303], [6.301, 5.91, 4.985], [3.259, 2.988, 6.473], [8.076, 8.129, 5.897], [1.356, 1.24, 8.493], [4.552, 0.934, 7.105], [0.697, 5.669, 5.415], [1.939, 8.757, 4.004], [10.508, 5.239, 8.207], [5.726, 9.189, 1.302], [3.948, 10.151, 3.395], [3.347, 7.199, 5.6], [10.593, 10.151, 9.294], [0.111, 7.39, 2.54], [7.583, 0.063, 4.633], [2.374, 5.866, 3.547], [8.403, 8.46, 3.517], [2.506, 1.511, 0.56], [4.722, 1.18, 1.748], [5.302, 1.383, 4.502], [10.685, 8.395, 5.548], [7.304, 0.245, 1.928], [0.834, 3.476, 3.379], [2.002, 1.147, 3.794], [7.008, 3.489, 3.034], [9.529, 2.125, 8.252], [0.008, 1.329, 0.629], [9.586, 9.272, 1.081], [6.173, 6.325, 10.665], [5.736, 8.677, 4.147], [1.745, 9.99, 1.376], [4.968, 0.053, 9.78], [3.353, 6.232, 10.176], [2.445, 5.157, 7.628], [1.265, 7.687, 7.471], [10.286, 10.439, 3.332], [0.538, 7.234, 10.16], [8.82, 3.982, 10.796]], "Sn": [[2.774, 5.188, 5.634], [1.9, 3.242, 8.18], [3.82, 8.094, 3.844], [10.35, 6.783, 6.773], [4.346, 2.74, 0.473], [4.978, 2.813, 7.714], [4.177, 9.989, 8.119], [1.387, 0.191, 10.277], [0.457, 5.509, 3.344], [7.537, 8.656, 7.745], [10.389, 5.296, 10.246], [9.658, 3.754, 7.004], [7.966, 2.607, 9.504], [5.934, 10.608, 3.281], [6.571, 10.49, 0.015], [2.257, 7.532, 9.172], [0.999, 3.05, 1.174], [9.229, 9.721, 5.081], [6.936, 5.238, 6.72], [8.981, 7.267, 2.08], [9.666, 8.506, 10.023], [9.273, 0.49, 1.654], [5.023, 6.323, 9.073], [0.192, 1.905, 4.524]]}}, "run_times": ["r²SCAN response to a field in our DFT code, 4 runs (97 to 102 atoms): 28 to 37 s each on one H100."]}